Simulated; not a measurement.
{"formula": "LaPd5Sb2", "space_group": "Immm", "property": "optical response and colour of a metal", "method": {"name": "r²SCAN", "program": "dft", "known_error": "In our tests on 21 metals, its reflectance near 633 nm missed the measured one by 4 percentage points in the median, but by 19 to 28 in copper, TiN and AuAl₂, and in an earlier test by 38 in VN."}, "notes": ["The spectrum is that of independent particles, without local fields or spin–orbit coupling. The free electrons' damping isn't calculated, but taken as 0.1 eV. The transitions between bands are smeared by 0.1 eV, and their lifetimes, which would smooth peaks and dips, are left out.", "A reflectance is a flat surface's at normal incidence, and the colour is that of its mirror reflection in daylight. They and ε are means over polarisations. The film is free-standing and has that mean ε, and the sunlight is AM1.5G. The sphere is far smaller than the wavelength, and a value for a range is a mean over photon energy.", "r²SCAN misplaces the f levels of La, so the transitions from or to them are unreliable.", "The lowest plasmon is taken as the first energy at which ε₁ rises through zero with an ε₂ under 2, or under 5 if that zero is sharp. The strongest peak of energy loss can lie far higher. Over 8 eV ε₁ often grazes zero, so the plasmon can be many eV wide, and another zero could have counted. Its energy hasn't been tested against measurement."], "values": {"unscreened_plasma_energy_of_free_electrons_eV": 3.37, "least_unscreened_plasma_energy_over_polarisations_eV": 2.94, "polarisation_of_plasmon_and_onset": "along a", "lowest_plasmon_eV": 12.75, "interband_onset_eV": null, "reflectance_percent": {"450 nm": 44, "550 nm": 47, "633 nm": 52, "650 nm": 53}, "permittivity_at_633_nm": {"ε1": -2.9, "ε2": 14}, "interband_ε2": {"0.5 eV": 79, "0.75 eV": 47, "1 eV": 36, "1.25 eV": 27, "1.5 eV": 18, "2 eV": 13, "3 eV": 9.2, "5 eV": 6.3}, "plasmonic_quality_−ε1/ε2_at_633_nm": 0.21, "colour_CIELAB": {"L*": 75, "a*": 2, "b*": 5, "C*": 5}, "sunlight_absorbed_by_an_opaque_piece_percent": 42, "daylight_through_a_10_nm_film_percent": 35, "width_of_hyperbolic_range_eV": 0.0, "absorption_of_a_small_sphere_in_water_um2_per_um3": {"400 to 700 nm": 22, "700 to 1350 nm": 6.5}, "mean_interband_ε2_from_800_to_2500_nm": 38}, "structure": {"cell": {"a": 4.202, "b": 7.159, "c": 10.647}, "sites": [["La", "2a", 0, 0, 0], ["Pd", "2d", 0.5, 0, 0.5], ["Pd", "8l", 0, 0.1927, 0.369], ["Sb", "4j", 0.5, 0, 0.257]], "relaxed_in": "r²SCAN", "starting_structure": "a calculated one from the Alexandria database"}, "ground_state": {"method": "r²SCAN", "program": "dft", "energy_above_hull_meV_per_atom": 90, "magnetic_order": "none"}, "notes_on_the_results": {"notes": ["The free electrons' plasma energy is 3.37 eV (4.0 along a, 3.1 along b and 2.9 along c). The plasmon is given for light polarised along a, where the crystal conducts best. That polarisation's ε₁ first rises through zero at 2.31 eV, but with an ε₂ of 11 that is too damped to count as a plasmon. The lowest zero that is sharp, or has little loss, is the plasmon at 12.75 eV.", "For light polarised along a, the ε₂ of the transitions between bands is already over 1 at 0.3 eV, the lowest energy that is looked at, so no onset is given. A clear window, in which it stays under 1 just above the plasmon, is looked for only where the plasmon lies under 5 eV.", "At 633 nm, by axis, ε is −1.0 + 12i along a, −2.0 + 15i along b and −5.7 + 14i along c. Depending on the polarisation, it reflects 48% along a, 52% along b and 58% along c, a contrast of 10 points.", "The absorption of a small sphere of it in water has no strong, clear peak between 0.5 and 5 eV, but rises to 61 μm² per μm³ by 5 eV. The sphere's plasmon needs ε₁ near −3.5 and a small ε₂.", "From 3.72 eV to 5.44 eV, ε₁ is negative for one polarisation and positive for another, and that is the widest of several such stretches. But to count as hyperbolic it has to be larger in size than ε₂ in both, and no such range is 0.05 eV wide. Within that stretch it comes nearest at 4.48 eV, where ε is −0.54 + 6.2i along a, 1.4 + 6.9i along b and −1.6 + 7.0i along c."]}, "run_times": {"this_property": ["r²SCAN single point with independent-particle optics (8 atoms, 360 k-points, 151 bands, k·p interpolation between the k-points): 1.7 min on 4 vCPUs (AMD EPYC)."]}}